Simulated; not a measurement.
{"formula": "InAlP2", "space_group": "I-42d", "property": "orbital make-up of the electronic states", "method": {"name": "r²SCAN, with Löwdin's projections of the states", "program": "our DFT code", "known_error": "In our tests on 61 crystals, our DFT code and VASP agreed within 0.05 eV on a centre and 1 point on a share nine times in ten, but another choice of orbitals often changes a share by 10 to 60% of itself, and typically moves a centre by 0.1 eV, or by 0.3 for an early metal's d and 0.7 for a metal's p."}, "notes": ["Our DFT code projects the states on free atoms' orbitals, made orthogonal by Löwdin's method, and our own script averages over energy, so counts and shares are approximate.", "A shell's centre is the mean energy of the middle 80% of its filled states, over all its element's atoms, and its marks are the means around their 10% and 90% points. Its count includes its share of the bonds, so a formally empty shell has one too.", "Energies are from the valence-band top, and states are counted down to −17 eV. A shell may have gaps between its marks, so its centre is a mean and needn't be a level. Weight in a distant band can pull a mark far out, and the centre too.", "The shares of the highest filled and the lowest empty state are means over any states that are degenerate with them. Those within 0.3 eV can differ, since a flatter band nearby can outweigh that state.", "The rest of the states lies in shells that aren't named, such as most elements' outer s, or in no orbital, as between the atoms.", "These states are calculated without spin–orbit coupling, which would split In 5p.", "The remaining notes are on the crystal's structure and ground state.", "The gap in r²SCAN is typically 20 to 30% too narrow, by our tests."], "values": {"filled_shells": {"In 5s": {"electrons_per_atom": 1.0, "centre_eV": -5.73, "lower_mark_eV": -10.6, "upper_mark_eV": -2.9}, "In 5p": {"electrons_per_atom": 1.7, "centre_eV": null, "lower_mark_eV": null, "upper_mark_eV": -0.9}, "Al 3p": {"electrons_per_atom": 1.7, "centre_eV": null, "lower_mark_eV": null, "upper_mark_eV": -1.3}, "P 3p": {"electrons_per_atom": 3.9, "centre_eV": -2.46, "lower_mark_eV": -5.2, "upper_mark_eV": -0.7}}, "shares_within_0.3_eV_of_the_valence_band_top_percent": {"P 3p": 87, "In 5p": 7, "Al 3p": 3, "the rest": 3}, "shares_within_0.3_eV_of_the_conduction_band_bottom_percent": {"In 5p": 30, "Al 3p": 26, "P 3p": 6, "In 5s": 4, "the rest": 33}, "shares_of_the_highest_filled_state_percent": {"P 3p": 90, "In 5p": 4, "Al 3p": 3, "the rest": 3}, "shares_of_the_lowest_empty_state_percent": {"In 5p": 36, "Al 3p": 28, "P 3p": 1, "the rest": 36}}, "structure": {"cell": {"a": 5.691, "c": 11.327}, "sites": [["In", "4a", 0, 0, 0], ["Al", "4b", 0, 0, 0.5], ["P", "8d", 0.2773, 0.25, 0.125]], "relaxed_in": "r²SCAN", "starting_structure": "a calculated one from the Alexandria database"}, "ground_state": {"method": "r²SCAN", "program": "our DFT code", "energy_above_hull_meV_per_atom": 0, "magnetic_order": "none"}, "notes_on_the_results": {"notes": ["Part of In 5p lies far down, among the s bands, which pull its lower mark down to −10.3 eV, and can pull its centre too, which comes out at −3.99 eV, so neither is given as a value.", "Part of Al 3p lies far down, among the s bands, which pull its lower mark down to −10.3 eV, and can pull its centre too, which comes out at −4.60 eV, so neither is given as a value."]}, "run_times": {"this_property": ["Our DFT code, r²SCAN single point with density of states (8 atoms, 5×5×5 k-mesh, 11×11×11 k-mesh for the density of states): 13 s on 16 vCPUs (AMD EPYC)."]}}